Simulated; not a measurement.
{"formula": "Sc2GeO5", "space_group": "C2/c", "property": "spin–orbit splittings at the band edges", "method": {"name": "r²SCAN with spin–orbit coupling", "program": "dft", "known_error": "In our tests on 11 semiconductors with no atom heavier than tellurium, r²SCAN's split-off energies were typically 5% under the measured ones (in Carrier and Wei, arXiv:cond-mat/0403409), while its gaps are usually too narrow, and its spin splittings have had only one test against measurement (Sakano et al., arXiv:1205.3005)."}, "notes": ["The bands, and so the gap, were made self-consistent with spin–orbit coupling, with no atom moved.", "The crystal has an inversion, which with time reversal keeps every level twofold, so no band's spins are split.", "Coordinates of k are in the reciprocal axes of the conventional cell.", "The remaining notes are on the crystal's structure and ground state.", "A crystal with this formula and space group has been made, but this one began from another, predicted structure, and needn't have the same arrangement of atoms.", "The gap in r²SCAN is typically 20 to 30% too narrow, by our tests."], "structure": {"cell": {"a": 13.959, "b": 6.533, "c": 10.139, "beta": 120.41}, "sites": [["Sc", "8f", 0.0476, 0.2521, -0.0041], ["Sc", "8f", 0.1384, 0.3808, 0.3477], ["Ge", "8f", 0.1824, 0.1022, 0.8117], ["O", "8f", 0.0108, 0.4025, 0.3894], ["O", "8f", 0.0748, 0.0344, 0.6302], ["O", "8f", 0.131, 0.3058, 0.8701], ["O", "8f", 0.1981, 0.3346, 0.1933], ["O", "8f", 0.2028, 0.0902, 0.4412]], "relaxed_in": "r²SCAN", "starting_structure": "a calculated one from the Alexandria database"}, "values": {"r²SCAN_gap_without_the_coupling_eV": 5.04, "r²SCAN_gap_with_the_coupling_eV": 5.04, "valence_top_at": "near k = (0, 0.21, 0)", "conduction_bottom_at": "Γ", "valence_spin_splitting_meV": 0, "valence_spin_splitting_coefficient_α_eV_Å": 0, "conduction_spin_splitting_meV": 0, "conduction_spin_splitting_coefficient_α_eV_Å": 0}, "ground_state": {"method": "r²SCAN", "program": "dft", "energy_above_hull_meV_per_atom": 44, "magnetic_order": "none"}, "notes_on_the_results": {"notes": ["Without the coupling, neither edge is a threefold level that lies clear of the other bands, so no split-off energy is given.", "The remaining notes are on the crystal's structure and ground state.", "The crystal lies 44 meV per atom above another structure of this formula, one from the Materials Project in space group C2/c too but with its atoms arranged differently."]}, "run_times": {"this_property": ["r²SCAN+SOC single point with band energies (32 atoms, 30 k-points, with a search for the band edges over many further k-points): 49 s on 16 vCPUs (AMD EPYC)."]}}